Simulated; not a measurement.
{"formula": "MgHfIrCu", "space_group": "F-43m", "property": "orbital make-up of the electronic states", "method": {"name": "r²SCAN, with Löwdin's projections of the states", "program": "our DFT code", "known_error": "In our tests on 61 crystals, our DFT code and VASP agreed within 0.05 eV on a centre and 1 point on a share nine times in ten, but another choice of orbitals often changes a share by 10 to 60% of itself, and typically moves a centre by 0.1 eV, or by 0.3 for an early metal's d and 0.7 for a metal's p."}, "notes": ["Our DFT code projects the states on free atoms' orbitals, made orthogonal by Löwdin's method, and our own script averages over energy, so counts and shares are approximate.", "A shell's centre is the mean energy of the middle 80% of its filled states, over all its element's atoms, and its marks are the means around their 10% and 90% points. Its count includes its share of the bonds, so a formally empty shell has one too.", "Energies are from the Fermi level, and states are counted down to −12 eV, or −17 for Hf 5d. A shell may have gaps between its marks, so its centre is a mean and needn't be a level. Weight in a distant band can pull a mark far out, and the centre too.", "Densities of states are of both spins, and are converged to about 5%, except beside narrow peaks and in dips. Those at the Fermi level are averaged over about 0.1 eV, so beside a steep edge they take in its tail.", "The rest of the states lies in shells that aren't named, such as most elements' outer s, or in no orbital, as between the atoms. Most metals' empty p shells aren't projected on, so their neighbours' counts and shares take in part of that weight.", "These states are calculated without spin–orbit coupling, which would split Hf 5d and Ir 5d."], "values": {"filled_shells": {"Hf 5d": {"electrons_per_atom": 3.3, "centre_eV": -2.92, "lower_mark_eV": -5.1, "upper_mark_eV": -0.4}, "Ir 5d": {"electrons_per_atom": 8.2, "centre_eV": -3.04, "lower_mark_eV": -4.5, "upper_mark_eV": -1.8}, "Cu 3d": {"electrons_per_atom": 9.7, "centre_eV": -3.49, "lower_mark_eV": -4.3, "upper_mark_eV": -2.5}}, "states_at_the_fermi_level_per_eV_per_atom": 0.59, "mean_states_per_eV_per_atom_in_ranges_from_the_fermi_level": {"−1.5 to 0 eV": 0.38, "−0.3 to 0 eV": 0.46, "0 to 0.3 eV": 0.61, "0 to 1.5 eV": 0.38}, "shares_at_the_fermi_level_percent": {"Hf 5d": 36, "Ir 5d": 22, "Cu 3d": 6, "the rest": 35}, "states_at_the_fermi_level_per_eV_per_atom_of_its_element": {"Hf 5d": 0.85, "Ir 5d": 0.53, "Cu 3d": 0.15}}, "structure": {"cell": {"a": 6.347}, "sites": [["Mg", "4a", 0, 0, 0], ["Hf", "4b", 0.5, 0.5, 0.5], ["Ir", "4c", 0.25, 0.25, 0.25], ["Cu", "4d", 0.75, 0.75, 0.75]], "relaxed_in": "r²SCAN", "starting_structure": "a calculated one from the Alexandria database"}, "ground_state": {"method": "r²SCAN", "program": "our DFT code", "energy_above_hull_meV_per_atom": 59, "magnetic_order": "none"}, "notes_on_the_results": {"notes": ["Within 1.5 eV of the Fermi level the density of states, per eV and atom and averaged over about 0.1 eV, is highest (0.63) at −0.60 eV. It stays above half of that from −0.88 to +0.88 eV. Within 1.5 eV of the Fermi level it is lowest (0.082) at +1.05 eV."]}, "run_times": {"this_property": ["Our DFT code, r²SCAN single point with density of states (4 atoms, 10×10×10 k-mesh, 18×18×18 k-mesh for the density of states): 22 s on 4 vCPUs (AMD EPYC)."]}}